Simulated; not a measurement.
{"title": "HF splitting its H–F bond over HfF₄ and O, with a second HF as the proton's relay, on amorphous HfO₂ with 6.7 F per nm², at site 2", "sort": "a cation's further halogenation", "process": "chemical etching, by neutral molecules or atoms in a vacuum, with no ions, light or solvent", "equation": "*HfF₄ + *O + HF(g) + HF(g) → *HfF₄–F + *O–H + HF(g)", "notation": "A star marks an atom that is bound to the rest of the solid, a dot a dangling bond, and (g) one molecule or atom in the gas. A cation is written with every halogen that touches it, shared ones included, and without its other anions, so that isn't its valence.", "surface": "amorphous HfO₂ with 6.7 F per nm². The values are those of this slab's site 2 alone, and a glass's other sites can differ widely, even with the same formula.", "molecules": ["HF, hydrogen fluoride"], "series": [{"series": "A molecule parts over two of the surface's atoms (the etchant: HF; the surface: amorphous HfO₂ with 6.7 F per nm²; the site: 2; the cation's halogens: F₄; the atoms to which its halves are drawn: Hf and O)", "what_changes": "the proton's relay", "here": "HF"}, {"series": "A molecule parts over two of the surface's atoms (the etchant: HF; the proton's relay: HF; the cation's halogens: F₄; the atoms to which its halves are drawn: a cation and O)", "what_changes": "the surface and its site", "here": "amorphous HfO₂ with 6.7 F per nm²; site 2, Hf and O"}], "method": {"slab": "The slab was cut from a glass that the learned potential PET-MAD-S 1.6 quenched from the melt, and that r²SCAN+rVV10 relaxed to zero stress. Its lower part is held, and carries three split water molecules. That potential placed the water, and annealed the slab, and r²SCAN+rVV10 then chose among several forms. The top's F atoms took the places of the hydroxyls from four split water molecules. For this record DFT relaxed all but the 49 held atoms of the slab's 97 (Hf₂₈H₆O₅₅F₈), in a periodic cell of 11.05 by 10.82 Å at 92° (1.19 nm²) that is 27.5 Å high.", "dft": "Plane-wave PAW DFT, with a cutoff of 570 eV (around which the plane waves fade out), the Γ point alone, Gaussian smearing of 0.01 eV and a dipole correction. Each gas is one molecule in a box, at the same cutoff. Structures were converged on r²SCAN+rVV10's own forces, to 0.03 eV/Å unless a doubt says otherwise, by our optimiser, in which a learned potential only chooses the next point. Each energy is then a single point with a search for lower electronic states, magnetic ones included. The values in HSE06-D3(BJ), rev-vdW-DF2, RPBE and ωB97M-V are such single points on r²SCAN+rVV10's structures, and not those methods' own minima or saddles. RPBE has no dispersion term, so can put a state that dispersion binds, as it does a large adsorbed molecule, far too high.", "search": "Paths were searched with the potential PET-MAD (PET-MAD-S 1.6, learned from r²SCAN without spin), with D3(BJ) added. From 4 choices of reacting atoms it relaxed 179 poses with the bonds half made, tried to climb from 26 of them to saddles, and drove the bonds from 16 other starts, and found 14 paths, repeats included. The choices were of these sorts: over two bonded atoms; over two atoms that aren't bonded. 5 of the lowest paths were then tried in DFT. The record gives one that runs downhill from the gas if there is one, and otherwise the lowest, preferring those without side reactions. Each saddle has a negative curvature in DFT, and was followed down on both sides. A lower path, or another reaction altogether, may exist. Any barrier between the gas and the path's start wasn't searched for in DFT. Beside those counts, a second search from 39 new starts, with another learned potential, offered DFT two further paths. The lowest product was also sought by a second search, from new starts.", "zero_point_terms": "They are harmonic, from the vibrations of 8 atoms at and around the reacting bonds, with all the others held.", "warnings": "The optimiser's points go through the program's interface for dynamics, which can warn of a trajectory's energy whenever the search jumps to an unrelated structure. A real change of electronic state at a given structure shows against its single point, and is then listed as a doubt."}, "known_errors": ["This sort of step hasn't been checked against measurements. Where 17 saddles from the same search were set against experiments, mostly for small molecules on silicon and metals, r²SCAN+rVV10's energy from the gas was off by 0.38 eV on average (70% of their mean size), and too low in 16.", "In a random 44 steps with a whole barrier, a harder search from another seed moved that by a mean 0.04 eV (3%), and lowered no highest saddle by over 0.05 eV, but in two it found only a barrier 0.3 or 0.5 eV (5 or 48%) higher. Of eight with a partial or stray path, it lowered one by 1.05 eV (75% of those barriers' mean). Of 11 with no barrier, it gave a saddle in one. ", "Energies are electronic ones, extrapolated to no smearing, with no zero-point, thermal or entropy terms and no spin–orbit coupling. They hold for this slab and coverage, and the slab's size wasn't varied for this case."], "doubts": ["This is one patch of 1.2 nm² of one glass, whose sites differ from each other and from other patches'.", "Some of these results are doubtful; see the notes after them."], "reacting_bonds": {"mechanism_searched": "The molecule's F goes to Hf. Its H goes to O. The proton goes by way of a second HF, which takes it and gives up one of its own.", "site_and_mechanism": "over two bonded atoms", "bonds_to_form": ["Hf74–F98", "F100–H99", "O66–H101"], "bonds_to_break": ["F98–H99", "F100–H101"], "bonds_free_to_break_or_stay": ["Hf74–O66"]}, "outcome": "One saddle was found on the path. The step's largest rise is from the path's start to the products apart. The reacting atom loses a halogen on the way, so the path doesn't end in the named product.", "values": [{"quantity": "barrier, for a later part of the step, on a path to another product", "definition": "The energy of the saddle less that of the path's start.", "eV": {"r²SCAN+rVV10": 0.58, "HSE06-D3(BJ)": 0.51, "rev-vdW-DF2": 0.53, "RPBE": 0.31, "ωB97M-V": 0.54}, "agreement": "The slab's 4 methods with dispersion span 0.07 eV, or 12% of r²SCAN+rVV10's value.", "zero_point_term_to_add_eV": {"r²SCAN+rVV10": -0.01}}, {"quantity": "saddle's energy from the gas, for a later part of the step, on a path to another product", "definition": "The energy of the saddle less that of the reactants apart. It's negative where the saddle lies below the gas's level.", "eV": {"r²SCAN+rVV10": -1.78, "HSE06-D3(BJ)": -1.54, "rev-vdW-DF2": -1.44, "RPBE": -0.84, "ωB97M-V": -1.64}, "agreement": "The slab's 4 methods with dispersion agree on the sign, and span 0.34 eV, or 19% of r²SCAN+rVV10's value. RPBE, without dispersion, has the same sign as r²SCAN+rVV10.", "zero_point_term_to_add_eV": {"r²SCAN+rVV10": 0.16}}, {"quantity": "reverse barrier, for a part of the step, with further reactions"}, {"quantity": "largest rise, with further reactions"}, {"quantity": "adsorption energy", "definition": "The energy of the adsorbed complex less that of the reactants apart. It's negative where the gas binds, before it reacts. Only places near the reacting sites were searched.", "eV": {"r²SCAN+rVV10": -1.83, "HSE06-D3(BJ)": -1.55, "rev-vdW-DF2": -1.48, "RPBE": -0.61, "ωB97M-V": -1.61}, "agreement": "The slab's 4 methods with dispersion agree on the sign, and span 0.35 eV, or 19% of r²SCAN+rVV10's value. RPBE, without dispersion, has the same sign as r²SCAN+rVV10.", "zero_point_term_to_add_eV": {"r²SCAN+rVV10": 0.13}}, {"quantity": "reaction energy, with further reactions"}, {"quantity": "reaction energy before anything leaves, with further reactions"}, {"quantity": "desorption energy of what leaves, with further reactions"}], "notes": ["No rate is given, since the barrier or the vibrations that were calculated don't support one."], "states": {"about": "All of these are r²SCAN+rVV10's, unless a key names another method. An atom's number is its place in the cell, and a bonded neighbour is any atom within about 1.3 times the sum of the covalent radii, which at a saddle can be a mere contact. Energies count from the surface before the step, with any arriving gas far away. An imaginary wavenumber is from DFT's curvature along a direction that the optimiser's model gave, so its size is a lower limit. Stiff vibrations are the harmonic ones above 1300 cm⁻¹, of the atoms around the reacting bonds alone. A slab's gap and edges are those of the whole thin slab at its k-points, surface states and underside included, so they aren't the material's own. Where a molecule has no bound empty level, its LUMO is a state of its box. The dipole is the whole cell's, and is positive where its positive end is on top.", "in_order": [{"state": "the surface before the step", "is": "a minimum", "lengths_Å": {"Hf74–O66": 2.03}, "bonded_neighbours_Å": {"O66": "Hf74 2.03, Hf52 2.11, Hf73 2.18", "Hf74": "O51 1.96, O66 2.03, O58 2.03, F82 2.16, F72 2.18, F95 2.25, F77 2.43"}, "bader_charges_e": {"O66": -1.33, "Hf74": 2.78}, "gap_eV": {"r²SCAN+rVV10": 4.34, "HSE06-D3(BJ)": 5.45}, "band_edges_from_the_vacuum_eV": {"r²SCAN+rVV10": {"highest_filled": -7.09, "lowest_empty": -2.74}, "HSE06-D3(BJ)": {"highest_filled": -7.78, "lowest_empty": -2.34}}, "dipole_e_Å": -0.4}, {"state": "the first arriving gas", "is": "a molecule of HF", "lengths_Å": {"F98–H99": 0.92}, "stiff_vibrations_per_cm": [4095], "bonded_neighbours_Å": {"F98": "H99 0.92", "H99": "F98 0.92"}, "bader_charges_e": {"F98": -0.72, "H99": 0.72}, "homo_lumo_gap_eV": {"r²SCAN+rVV10": 9.73, "HSE06-D3(BJ)": 10.74}}, {"state": "the second arriving gas", "is": "a molecule of HF", "lengths_Å": {"F100–H101": 0.92}, "stiff_vibrations_per_cm": [4095], "bonded_neighbours_Å": {"F100": "H101 0.92", "H101": "F100 0.92"}, "bader_charges_e": {"F100": -0.72, "H101": 0.72}, "homo_lumo_gap_eV": {"r²SCAN+rVV10": 9.73, "HSE06-D3(BJ)": 10.74}}, {"state": "the adsorbed complex", "is": "a minimum off the path, the lowest that was found with the gas whole, which may lie at another site", "energy_eV": -1.83, "lengths_Å": {"F100–H99": 2.48, "F98–H99": 1.07, "F100–H101": 0.96, "F98–Hf74": 2.15, "F100–Hf73": 2.39}, "stiff_vibrations_per_cm": [1781, 3276], "bonded_neighbours_Å": {"Hf73": "O59 2.00, O63 2.03, O76 2.07, O66 2.18, O67 2.41, F77 2.07, F100 2.39", "Hf74": "O51 1.98, O66 2.04, O58 2.04, F98 2.15, F82 2.18, F95 2.21, F72 2.21", "F98": "H99 1.07, Hf74 2.15", "H99": "F98 1.07, F77 1.23", "F100": "H101 0.96, Hf73 2.39", "H101": "F100 0.96"}, "bader_charges_e": {"Hf73": 2.74, "Hf74": 2.8, "F98": -0.76, "H99": 0.74, "F100": -0.78, "H101": 0.77, "sum over the atoms from the gas": -0.03}, "gap_eV": {"r²SCAN+rVV10": 4.36, "HSE06-D3(BJ)": 5.46}, "dipole_e_Å": -0.48, "other_bonds_since_the_reactants": "Hf73–F100 and F77–H99 formed, and Hf74–F77 parted"}, {"state": "the path's start", "is": "a minimum", "energy_eV": -2.37, "lengths_Å": {"Hf74–F98": 2.07, "F100–H99": 1.06, "O66–H101": 0.97, "F98–H99": 1.27, "F100–H101": 2.26, "Hf74–O66": 2.18}, "stiff_vibrations_per_cm": [1805, 3669], "bonded_neighbours_Å": {"O66": "H101 0.97, Hf74 2.18, Hf52 2.35, Hf73 2.38", "Hf74": "O51 2.03, O58 2.03, O66 2.18, F98 2.07, F82 2.11, F95 2.13, F72 2.24", "F98": "H99 1.27, Hf74 2.07", "H99": "F100 1.06, F98 1.27", "F100": "H99 1.06, Hf73 2.23", "H101": "O66 0.97"}, "bader_charges_e": {"O66": -1.29, "Hf74": 2.83, "F98": -0.75, "H99": 0.74, "F100": -0.77, "H101": 0.59, "sum over the atoms from the gas": -0.18}, "gap_eV": {"r²SCAN+rVV10": 4.35, "HSE06-D3(BJ)": 5.46}, "dipole_e_Å": -0.65, "other_bonds_since_the_reactants": "Hf73–F100 formed, and Hf74–F77 parted"}, {"state": "the saddle", "is": "a saddle", "energy_eV": -1.78, "lengths_Å": {"Hf74–F98": 1.91, "F100–H99": 0.93, "O66–H101": 0.97, "F98–H99": 4.3, "F100–H101": 2.46, "Hf74–O66": 2.22}, "angles_deg": {"H99–F98–Hf74": 112, "O66–Hf74–F98": 84, "F98–H99–F100": 38, "H101–F100–H99": 173, "F100–H101–O66": 111, "Hf74–O66–H101": 98}, "imaginary_wavenumber_per_cm": 157, "stiff_vibrations_per_cm": [3682, 3937], "bonded_neighbours_Å": {"O66": "H101 0.97, Hf74 2.22, Hf73 2.30, Hf52 2.47", "Hf74": "F98 1.91, F82 2.14, F95 2.14, F72 2.24, O58 2.07, O51 2.08, O66 2.22", "F98": "Hf74 1.91", "H99": "F100 0.93", "F100": "H99 0.93, Hf73 2.48", "H101": "O66 0.97"}, "bader_charges_e": {"O66": -1.3, "Hf74": 2.82, "F98": -0.7, "H99": 0.75, "F100": -0.74, "H101": 0.6}, "gap_eV": {"r²SCAN+rVV10": 4.38, "HSE06-D3(BJ)": 5.49}, "dipole_e_Å": -0.66, "other_bonds_since_the_reactants": "Hf73–F100 formed, and Hf74–F77 parted"}, {"state": "the path's end", "is": "a minimum", "lengths_Å": {"Hf74–F98": 1.91, "F100–H99": 0.96, "O66–H101": 0.97, "F98–H99": 4.62, "F100–H101": 2.73, "Hf74–O66": 2.22}, "stiff_vibrations_per_cm": [3273, 3676], "bonded_neighbours_Å": {"O66": "H101 0.97, Hf74 2.22, Hf73 2.31, Hf52 2.45", "Hf74": "F98 1.91, F82 2.14, F95 2.14, F72 2.25, O58 2.07, O51 2.08, O66 2.22", "F98": "Hf74 1.91", "H99": "F100 0.96", "F100": "H99 0.96, Hf73 2.39", "H101": "O66 0.97"}, "bader_charges_e": {"O66": -1.3, "Hf74": 2.82, "F98": -0.7, "H99": 0.74, "F100": -0.76, "H101": 0.6}, "gap_eV": {"r²SCAN+rVV10": 4.39, "HSE06-D3(BJ)": 5.5}, "dipole_e_Å": -0.85, "other_bonds_since_the_reactants": "Hf73–F100 formed, and Hf74–F77 parted"}, {"state": "the surface after the step", "is": "a minimum", "lengths_Å": {"Hf74–F98": 1.91, "O66–H101": 0.97, "Hf74–O66": 2.23}, "stiff_vibrations_per_cm": [3676], "bonded_neighbours_Å": {"O66": "H101 0.97, Hf74 2.23, Hf73 2.33, Hf52 2.46", "Hf74": "F98 1.91, F95 2.14, F82 2.14, F72 2.24, O58 2.06, O51 2.07, O66 2.23", "F98": "Hf74 1.91", "H101": "O66 0.97"}, "bader_charges_e": {"O66": -1.3, "Hf74": 2.81, "F98": -0.7, "H101": 0.6}, "gap_eV": {"r²SCAN+rVV10": 4.4, "HSE06-D3(BJ)": 5.51}, "band_edges_from_the_vacuum_eV": {"r²SCAN+rVV10": {"highest_filled": -7.88, "lowest_empty": -3.48}, "HSE06-D3(BJ)": {"highest_filled": -8.63, "lowest_empty": -3.12}}, "dipole_e_Å": -0.89, "other_bonds_since_the_reactants": "Hf74–F77 parted"}, {"state": "the leaving gas", "is": "a molecule of HF", "lengths_Å": {"F100–H99": 0.92}, "stiff_vibrations_per_cm": [4092], "bonded_neighbours_Å": {"H99": "F100 0.92", "F100": "H99 0.92"}, "bader_charges_e": {"H99": 0.72, "F100": -0.72}, "homo_lumo_gap_eV": {"r²SCAN+rVV10": 9.74, "HSE06-D3(BJ)": 10.74}}]}, "structures": {"about": "Positions in Å of the reacting groups and the atoms that hold them, with the vacuum along +z. The minima and saddles are r²SCAN+rVV10's. The slab is periodic in its plane, so two bonded atoms may be printed a cell apart.", "the path's start": "O51 3.78 2.79 14.59; Hf52 7.46 3.19 13.53; O58 4.40 0.26 14.57; O66 6.44 1.97 15.25; F72 5.13 3.65 16.70; Hf73 7.86 0.06 15.29; Hf74 4.45 1.60 16.09; F82 3.24 -0.03 16.66; F95 2.78 2.64 16.91; F98 5.66 1.38 17.76; H99 6.90 1.15 17.60; F100 7.91 1.07 17.28; H101 6.81 2.53 15.95", "the saddle": "O51 3.77 2.80 14.57; Hf52 7.46 3.20 13.53; O58 4.44 0.20 14.63; O66 6.49 1.88 15.39; F72 5.12 3.67 16.67; Hf73 7.90 0.07 15.26; Hf74 4.41 1.61 16.15; F82 3.15 -0.04 16.65; F95 2.73 2.69 16.91; F98 5.27 1.36 17.84; H99 9.53 0.93 17.47; F100 8.81 1.42 17.14; H101 6.82 2.43 16.12", "the path's end": "O51 3.77 2.79 14.58; Hf52 7.46 3.19 13.54; O58 4.44 0.21 14.62; O66 6.49 1.90 15.38; F72 5.13 3.68 16.66; Hf73 7.86 0.06 15.26; Hf74 4.43 1.60 16.16; F82 3.16 -0.04 16.65; F95 2.74 2.68 16.91; F98 5.26 1.41 17.87; H99 9.68 0.56 16.82; F100 8.91 1.03 17.18; H101 6.84 2.44 16.11"}, "notes_on_the_results": {"doubts": ["At the path's start F98–H99 and F100–H101 parted already. No saddle was located for that, and one may lie higher.", "By the path's end, Hf74–F77 parted too. The equation doesn't show that, and the energies include it.", "One of the potential's lowest adsorbed complexes reacted as DFT relaxed it, by this step or another, so there may be a way with no barrier.", "At the saddle none of the step's own bonds is clearly forming or breaking: each is either well beyond a bond's length or little changed by the unstable mode, in which H99 moves most. So it's either a very loose saddle or that of another motion on the way, such as a group's turning. Values that rest on it are this path's, and a better path may lie lower."]}, "run_times": ["search for the step's paths with the learned potential PET-MAD and D3(BJ) (101 atoms): 4,546 s on 16 vCPUs (AMD EPYC).", "starts for a second search with the learned potential PET-MAD and D3(BJ) (101 atoms): 639 s on 8 vCPUs (AMD EPYC).", "searches for saddles and their ends with a learned potential, and not DFT (101 atoms): 48 s on one shared H100.", "single points on a second search's paths with the learned potential PET-MAD and D3(BJ) (101 atoms): 282 s on 4 vCPUs (AMD EPYC).", "r²SCAN+rVV10 relaxation, with the learned potential PET-MAD choosing the steps, 6 runs (97 to 101 atoms): 46 to 333 s each on 16 vCPUs (AMD EPYC, Intel Xeon).", "r²SCAN+rVV10 single point, with a search for lower electronic states, 9 runs (97 to 101 atoms): 90 to 180 s each on 16 vCPUs (AMD EPYC, Intel Xeon).", "r²SCAN+rVV10 relaxation of a molecule in the DFT code, with the learned potential PET-MAD choosing the steps, 2 runs (2 atoms): 11 to 14 s each on 8 vCPUs (AMD EPYC).", "r²SCAN+rVV10 single point of a molecule in the DFT code, with a search for lower electronic states, 2 runs (2 atoms): 17 to 53 s each on 8 vCPUs (AMD EPYC, Intel Xeon).", "r²SCAN+rVV10 search for saddles and their ends in the DFT code, with the learned potential PET-MAD choosing the steps (101 atoms): 1,454 s on 16 vCPUs (AMD EPYC).", "search for the lowest product with the learned potential PET-MAD and D3(BJ), 2 runs (99 to 101 atoms): 408 to 475 s each on 16 vCPUs (AMD EPYC).", "first guesses at the step's saddles with the learned potential PET-MAD and D3(BJ) (99 atoms): 274 s on 16 vCPUs (Intel Xeon).", "relaxations with a learned potential, and not DFT (99 atoms): 37 s on one shared H100.", "checks of the proposed structures with the learned potential PET-MAD and D3(BJ) (99 atoms): 26 s on 8 vCPUs (AMD EPYC).", "rev-vdW-DF2 single point of a molecule in the DFT code, with a search for lower electronic states, 2 runs (2 atoms): 9 to 18 s each on 8 vCPUs (AMD EPYC, Intel Xeon).", "RPBE single point of a molecule in the DFT code, with a search for lower electronic states, 2 runs (2 atoms): 6 to 10 s each on 8 vCPUs (AMD EPYC, Intel Xeon).", "HSE06-D3(BJ) single point of a molecule in the DFT code, with a search for lower electronic states, 2 runs (2 atoms): 12 to 19 s each on 8 vCPUs (AMD EPYC, Intel Xeon).", "ωB97M-V single point of a molecule in the DFT code, with a search for lower electronic states, 2 runs (2 atoms): 30 to 69 s each on 8 vCPUs (AMD EPYC, Intel Xeon).", "rev-vdW-DF2 single point, with a search for lower electronic states, 2 runs (97 to 101 atoms): 52 to 94 s each on 16 vCPUs (AMD EPYC).", "RPBE single point, with a search for lower electronic states, 2 runs (97 to 101 atoms): 62 to 70 s each on 16 vCPUs (AMD EPYC, Intel Xeon).", "HSE06-D3(BJ) single point, with a search for lower electronic states, 2 runs (97 to 101 atoms): 19 to 23 s each on one H200.", "ωB97M-V single point, with a search for lower electronic states, 2 runs (97 to 101 atoms): 41 to 47 s each on one H200.", "rev-vdW-DF2 single points on 4 structures in the DFT code, with a search for lower electronic states (101 atoms): 362 s on 16 vCPUs (AMD EPYC).", "RPBE single points on 4 structures in the DFT code, with a search for lower electronic states (101 atoms): 245 s on 16 vCPUs (AMD EPYC).", "HSE06-D3(BJ) single points on 4 structures in the DFT code, with a search for lower electronic states (101 atoms): 77 s on one H200.", "ωB97M-V single points on 4 structures in the DFT code, with a search for lower electronic states (101 atoms): 165 s on one H200.", "r²SCAN+rVV10 force constants by finite differences in the DFT code, 6 runs (97 to 101 atoms): 457 to 952 s each on 16 vCPUs (AMD EPYC, Intel Xeon).", "r²SCAN+rVV10 force constants by finite differences in the DFT code, 2 runs (2 atoms): 25 to 27 s each on 8 vCPUs (AMD EPYC)."]}